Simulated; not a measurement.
{"formula": "LaAlO3", "space_group": "R-3c", "property": "a dopant's or impurity's charge states, levels and formation energy", "of": {"defect": "interstitial Ni"}, "series": ["Guests between the atoms in LaAlO3 (R-3c)", "Ni between the atoms in different crystals"], "results": {"r²SCAN": {"method": {"name": "r²SCAN supercell at one k-point, searched from several starting structures in PBEsol, corrected for its size, and set against HSE06's band edges", "program": "VASP 6.6.1 for the supercells and the alignment of the band edges, and our DFT code for the host's permittivities, gap in HSE06 and competing phases, with our own scripts for the search, the relaxations and the size correction", "known_error": "As it's run here, against 10 measured levels of interstitials (all in Si or Ge), this method was 0.08 eV off on average, or 7% of the gap (18% at worst), where guessing mid-gap is 27% off. Any that it didn't find in the gap (2) count as at its edge. That passed our mark. The tests of the method as it's run here weren't blind: the calculation, and our rules for which values count, were refined after results on those cases had been seen, though nothing was fitted to them. Formation energies were checked only for 8 interstitial 3d metals in Si, and were 0.43 eV (16%) from measured ones on average, and mostly too low.", "formation_energies": "They are VASP's, all lowered by 0.05 eV, which is our DFT code's difference from it on single points at a charge of +1, each with its own elements. That is because VASP's PAW files here are lighter."}, "values": {"host_band_gap_in_HSE06_eV": 5.32, "stable_charges": [3, 2, 1, 0], "further_charges_may_be_stable": true, "transition_levels": [{"charges": "+3/+2", "above_valence_band_eV": 0.46, "below_conduction_band_eV": 4.86}, {"charges": "+2/+1", "above_valence_band_eV": 2.56, "below_conduction_band_eV": 2.76}, {"charges": "+1/0", "above_valence_band_eV": 4.52, "below_conduction_band_eV": 0.8}], "formation_energy_with_fermi_level_at_valence_band_top_eV": {"+4": -1.11, "+3": -1.49, "+2": -1.03, "+1": 1.53, "0": 6.05}, "formation_energy_with_fermi_level_in_mid_gap_eV": 4.19, "growth_for_these_energies": {"favours_the_defect": "most", "chemical_potentials_from_elements_at_0_K_eV": {"Ni": 0.0}, "in_equilibrium_with": ["elemental Ni"]}, "unpaired_electrons": {"+3": 1, "+2": 0, "+1": 1, "0": 0}, "capture_of_a_carrier": {"charge_before": 2, "captures": "electron", "zero_phonon_line_eV": 2.76, "relaxation_energy_eV": 1.18, "mean_phonon_energy_meV": 77, "huang_rhys_factor": 15.3, "classical_barrier_to_nonradiative_capture_eV": 0.52, "emission_peak_if_radiative_eV": 1.57, "emission_width_at_300_K_eV": 0.75}}, "bader_charges": {"method": "Bader's partition of r²SCAN's density in our DFT code, on VASP's structures and spins, in units of e. They are usually much smaller than formal charges.", "by_the_cell's_charge": {"+3": {"guest": 1.05, "nearest_neighbours": [{"element": "O", "count": 4, "mean_charge": -1.37, "in_the_perfect_crystal": -1.58}]}, "+2": {"guest": 0.94, "nearest_neighbours": [{"element": "O", "count": 4, "mean_charge": -1.44, "in_the_perfect_crystal": -1.58}]}, "+1": {"guest": 0.71, "nearest_neighbours": [{"element": "La", "count": 2, "mean_charge": 1.98, "in_the_perfect_crystal": 2.15}, {"element": "O", "count": 4, "mean_charge": -1.53, "in_the_perfect_crystal": -1.58}]}, "0": {"guest": 0.32, "nearest_neighbours": [{"element": "La", "count": 2, "mean_charge": 1.91, "in_the_perfect_crystal": 2.15}, {"element": "O", "count": 3, "mean_charge": -1.53, "in_the_perfect_crystal": -1.58}]}}}, "second_code": {"method": "Our DFT code repeated the stable states in r²SCAN as single points on VASP's structures and spins, with its own PAW files and its own energies of the elements. It then searched each for a lower electronic state, with the spin free and the atoms held. The structures, the band edges, any change in a larger supercell and any hydrogen-like estimate are taken from the first calculation, so those aren't checked.", "levels_above_valence_band": {"(+3/+2)": {"VASP_eV": 0.46, "dft_eV": 0.48, "difference_as_percent_of_the_gap": 0.4}, "(+2/+1)": {"VASP_eV": 2.56, "dft_eV": 2.59, "difference_as_percent_of_the_gap": 0.6}, "(+1/0)": {"VASP_eV": 4.52, "dft_eV": 4.54, "difference_as_percent_of_the_gap": 0.3}}, "formation_energy_from_the_elements_in_mid_gap": {"VASP_eV": 4.24, "dft_eV": 4.19, "difference_as_percent": -1.2}, "search_by_charge": {"+3": "It found no state more than 0.05 eV lower.", "+2": "It found no state more than 0.05 eV lower.", "+1": "It found no state more than 0.05 eV lower.", "0": "It found no state more than 0.05 eV lower."}}, "g0w0": {"method": "Our DFT code ran G₀W₀ from r²SCAN, without spin–orbit coupling, on the host's own cell, with a k-mesh of 3×3×3, and on the defect's closed shells, with the supercell's 80 sites and one k-point. A closed shell's quasiparticle gives the level with the atoms held, and our own code corrects that for the cell's size, taking its charge as a point. VASP's energy of the relaxation that follows is added where an electron leaves, and subtracted where one arrives. A level that takes several electrons at once is the mean of its steps. These levels weren't converged in the cell's size or checked against measurements, and a d or f level can depend strongly on the functional from which G₀W₀ starts.", "host's_gap_eV": 5.89, "levels": {"(+3/+2)": {"r²SCAN's_level_as_percent_of_HSE06's_gap": 9, "G₀W₀'s_level_above_its_valence_band_eV": 0.02, "as_percent_of_its_gap": 0, "steps": [{"from_charge": 2, "to_charge": 3, "G₀W₀'s_level_with_the_atoms_held_eV": -0.3, "r²SCAN's_relaxation_energy_eV": 0.32}]}, "(+2/+1)": {"r²SCAN's_level_as_percent_of_HSE06's_gap": 48, "G₀W₀'s_level_above_its_valence_band_eV": 2.62, "as_percent_of_its_gap": 45, "steps": [{"from_charge": 2, "to_charge": 1, "G₀W₀'s_level_with_the_atoms_held_eV": 3.8, "r²SCAN's_relaxation_energy_eV": 1.18}]}, "(+1/0)": {"r²SCAN's_level_as_percent_of_HSE06's_gap": 85, "G₀W₀'s_level_above_its_valence_band_eV": 4.99, "as_percent_of_its_gap": 85, "steps": [{"from_charge": 0, "to_charge": 1, "G₀W₀'s_level_with_the_atoms_held_eV": 3.5, "r²SCAN's_relaxation_energy_eV": 1.49}]}}}}, "HSE06": {"method": {"name": "HSE06 supercell at one k-point, with the atoms relaxed from where r²SCAN left them after a search in PBEsol, and corrected for its size", "program": "Our DFT code, after the semilocal runs in VASP 6.6.1, with our own scripts for the search, the relaxations and the size correction", "known_error": "As it's run here, against 9 measured levels of interstitials (all in Si or Ge), this method was 0.13 eV off on average, or 12% of the gap (28% at worst), where guessing mid-gap is 26% off. Any that it didn't find in the gap (2) count as at its edge. That missed our pass mark, since it lacked over a fifth of the levels. It gave no value for 1 more. The tests of the method as it's run here weren't blind: the calculation, and our rules for which values count, were refined after results on those cases had been seen, though nothing was fitted to them."}, "values": {"host_band_gap_eV": 5.48, "stable_charges": [2, 1, 0], "further_charges_may_be_stable": true, "transition_levels": [{"charges": "+2/+1", "above_valence_band_eV": 2.43, "below_conduction_band_eV": 3.05}, {"charges": "+1/0", "above_valence_band_eV": 4.9, "below_conduction_band_eV": 0.58}], "capture_of_a_carrier": {"charge_before": 2, "captures": "electron", "zero_phonon_line_eV": 3.05, "relaxation_energy_eV": 1.39, "mean_phonon_energy_meV": 80, "huang_rhys_factor": 17.4, "classical_barrier_to_nonradiative_capture_eV": 0.49, "emission_peak_if_radiative_eV": 1.66, "emission_width_at_300_K_eV": 0.82}}}, "DD-RSH-CAM": {"method": {"name": "DD-RSH-CAM supercell at one k-point, with the atoms relaxed from where r²SCAN left them after a search in PBEsol, and corrected for its size", "program": "Our DFT code, after the semilocal runs in VASP 6.6.1, with our own scripts for the search, the relaxations and the size correction", "known_error": "As it's run here, against 9 measured levels of interstitials (all in Si or Ge), this method was 0.23 eV off on average, or 20% of the gap (54% at worst), and mostly too high, where guessing mid-gap is 26% off. Any that it didn't find in the gap (2) count as at its edge. That missed our pass mark, since it lacked over a fifth of the levels. It gave no value for 1 more. The tests of the method as it's run here weren't blind: the calculation, and our rules for which values count, were refined after results on those cases had been seen, though nothing was fitted to them."}, "values": {"host_band_gap_eV": 6.42, "stable_charges": null, "transition_levels": [{"charges": "+2/+1", "above_valence_band_eV": 3.05, "below_conduction_band_eV": 3.36}, {"charges": "+1/0", "above_valence_band_eV": null, "below_conduction_band_eV": null}], "capture_of_a_carrier": {"charge_before": 2, "captures": "electron", "zero_phonon_line_eV": 3.36, "relaxation_energy_eV": 1.54, "mean_phonon_energy_meV": 81, "huang_rhys_factor": 18.9, "classical_barrier_to_nonradiative_capture_eV": 0.54, "emission_peak_if_radiative_eV": 1.83, "emission_width_at_300_K_eV": 0.87}}}}, "agreement": "The functionals r²SCAN and HSE06 agree that this defect can turn positive (a donor level), but not on its charges: in r²SCAN it is stable at a charge of +3, +2, +1 and 0; in HSE06 at +2, +1 and 0. A level counts here however deep it is, and needn't dope the crystal. Further charges may be stable in each. The defect has no settled list of charges in DD-RSH-CAM. Of the levels that can be compared, (+2/+1) differs most: r²SCAN, HSE06 and DD-RSH-CAM put it 48%, 44% and 48% of the way up their gaps, and differ by 4% of the gap. Levels that aren't settled in DD-RSH-CAM are left out of this comparison, and may differ more. These results aren't independent: the hybrids start from r²SCAN's structures and spins, or from each other's, and try no other charge, and r²SCAN takes HSE06's band edges.", "formation_energy_from_the_elements_in_mid_gap": {"about": "The guest comes from its element at 0 K, and any atom that it replaces returns to its own, so no compound limits their chemical potentials. The Fermi level is in the middle of HSE06's gap, and each method has its own lowest charge there. The elements have r²SCAN's structures and magnetic orders in each method, but for weak moments and moves worth under 0.05 eV, and any change that r²SCAN found in a larger supercell is added in each. Unless it's noted otherwise, the r²SCAN and rev-vdW-DF2 values are VASP's, shifted by our DFT code's difference from it on single points in r²SCAN. The HSE06 value comes from the same code and supercells as its levels, with no dispersion forces. The rev-vdW-DF2 value comes from single points in VASP on r²SCAN's structures and spins, at each charge within 0.5 eV of the lowest in r²SCAN. HSE06's and rev-vdW-DF2's formation energies haven't been checked against measurements. HSE06's value rests on elemental Ni, and a hybrid is poorly suited to a magnetic metal.", "r²SCAN": {"program": "VASP, shifted towards our DFT code", "charge": 1, "energy_eV": 4.19}, "HSE06": {"program": "our DFT code", "charge": 1, "energy_eV": 3.67, "by_charge_with_fermi_level_at_valence_band_top_eV": {"+2": -1.5, "+1": 0.93, "0": 5.83}}, "rev-vdW-DF2": {"program": "VASP, shifted towards our DFT code", "charge": 1, "energy_eV": 4.52}, "agreement": {"on_the_sign": "they agree", "spread_eV": 0.85, "spread_as_percent_of_the_mean_size": 21}}, "explaining_quantities": {"about": "These are for the first supercell, and the charges that came out stable, except those whose energy is only an estimate. Each functional relaxes from the last one's structure, and stops once it's predicted to gain under 8 meV more (16 in r²SCAN, after its first step), so distances may be a few hundredths of an Å off its own minimum, or still the last one's. One k-point can split bonds that should be equal, by as much as 6% for a soft centre in a narrow gap, and so a splitting of that size doesn't show a real distortion. A guest's move off its site may be false too. Orbitals are Kohn–Sham ones at the supercell's one k-point, which misses the band edges, and count from that functional's own valence-band top with no correction for the cell's charge, so they aren't transition levels. The nearest atoms needn't all be bonded.", "host_band_edges_on_r²SCAN's_structure_with_the_mean_potentials_aligned": {"r²SCAN": {"valence_band_top_eV": 0.0, "conduction_band_bottom_eV": 4.39}, "HSE06": {"valence_band_top_eV": -0.78, "conduction_band_bottom_eV": 4.54}}, "host_static_permittivity_in_r²SCAN_principal_values": [26.1, 26.1, 29.2], "r²SCAN": {"moments_and_shares": "within VASP's atomic spheres", "by_charge": {"+3": {"nearest_atoms_Å": {"O": [1.79, 1.79, 1.85, 1.85]}, "largest_move_of_a_host_atom_Å": 0.55, "the_cell's_moment_μB": 1, "moment_on_the_guest_μB": 0.28, "highest_filled_orbital": {"eV": -0.14, "percent_on_the_guest": 7}, "lowest_empty_orbital": {"eV": 0.0, "percent_on_the_guest": 30}}, "+2": {"nearest_atoms_Å": {"O": [1.84, 1.84, 1.85, 1.85]}, "largest_move_of_a_host_atom_Å": 0.52, "the_cell's_moment_μB": 0, "highest_filled_orbital": {"eV": -0.03, "percent_on_the_guest": 30}, "lowest_empty_orbital": {"eV": 2.38, "percent_on_the_guest": 62}}, "+1": {"nearest_atoms_Å": {"O": [1.95, 1.95, 1.97, 1.97], "La": [2.37, 2.37]}, "largest_move_of_a_host_atom_Å": 0.47, "the_cell's_moment_μB": 1, "moment_on_the_guest_μB": 0.8, "highest_filled_orbital": {"eV": 1.65, "percent_on_the_guest": 59}, "lowest_empty_orbital": {"eV": 4.16, "percent_on_the_guest": 75}}, "0": {"nearest_atoms_Å": {"O": [1.93, 1.94, 2.0], "La": [2.29, 2.31]}, "largest_move_of_a_host_atom_Å": 0.39, "the_cell's_moment_μB": 0, "highest_filled_orbital": {"eV": 3.09, "percent_on_the_guest": 76}, "lowest_empty_orbital": {"eV": 4.69, "percent_on_the_guest": 4}}}}, "HSE06": {"moments_and_shares": "Hirshfeld's and Voronoi's, in our DFT code", "by_charge": {"+2": {"nearest_atoms_Å": {"O": [1.83, 1.84, 1.84, 1.84]}, "largest_move_of_a_host_atom_Å": 0.54, "the_cell's_moment_μB": 0, "highest_filled_orbital": {"eV": -0.12, "percent_on_the_guest": 2}, "lowest_empty_orbital": {"eV": 4.31, "percent_on_the_guest": 58}}, "+1": {"nearest_atoms_Å": {"O": [1.96, 1.96, 1.97, 1.97], "La": [2.38, 2.38]}, "largest_move_of_a_host_atom_Å": 0.48, "the_cell's_moment_μB": 1, "moment_on_the_guest_μB": 0.85, "highest_filled_orbital": {"eV": 1.29, "percent_on_the_guest": 42}, "lowest_empty_orbital": {"eV": 5.57, "percent_on_the_guest": 3}}, "0": {"nearest_atoms_Å": {"O": [1.93, 1.94, 2.03], "La": [2.29, 2.32]}, "largest_move_of_a_host_atom_Å": 0.4, "the_cell's_moment_μB": 0, "highest_filled_orbital": {"eV": 2.96, "percent_on_the_guest": 69}, "lowest_empty_orbital": {"eV": 5.82, "percent_on_the_guest": 3}}}}, "DD-RSH-CAM": {"moments_and_shares": "Hirshfeld's and Voronoi's, in our DFT code", "by_charge": {"+4": {"is_settled": false, "nearest_atoms_Å": {"O": [1.83, 1.83, 1.83, 1.83]}, "largest_move_of_a_host_atom_Å": 0.59, "the_cell's_moment_μB": 2, "moment_on_the_guest_μB": 0.0, "highest_filled_orbital": {"eV": -0.15, "percent_on_the_guest": 0}, "lowest_empty_orbital": {"eV": 2.58, "percent_on_the_guest": 0}}, "+2": {"is_settled": false, "nearest_atoms_Å": {"O": [1.83, 1.83, 1.83, 1.83]}, "largest_move_of_a_host_atom_Å": 0.56, "the_cell's_moment_μB": 0, "highest_filled_orbital": {"eV": -0.12, "percent_on_the_guest": 0}, "lowest_empty_orbital": {"eV": 6.5, "percent_on_the_guest": 4}}, "+1": {"is_settled": false, "nearest_atoms_Å": {"O": [1.96, 1.96, 1.97, 1.97], "La": [2.4, 2.4]}, "largest_move_of_a_host_atom_Å": 0.51, "the_cell's_moment_μB": 1, "moment_on_the_guest_μB": 0.95, "highest_filled_orbital": {"eV": 0.74, "percent_on_the_guest": 27}, "lowest_empty_orbital": {"eV": 6.58, "percent_on_the_guest": 4}}}}}, "structure": {"host": {"relaxed_in": "r²SCAN", "relaxed_by": "our DFT code", "cell": {"a": 5.369, "c": 13.111}, "sites": [["La", "6a", 0, 0, 0.25], ["Al", "6b", 0, 0, 0], ["O", "18e", 0.47, 0, 0.25]], "starting_structure": "a measured one from the Crystallography Open Database"}, "defect_in_r²SCAN": {"supercell_vectors_Å": [[-5.369, 3.1, 8.74], [-5.369, -3.1, -8.74], [0.0, -6.199, 8.74]], "the_16_nearest_atoms_from_the_guest_by_charge_Å": {"+3": [["O", -1.32, 0.7, -0.98], ["O", 1.32, -0.7, 0.98], ["O", 0.07, -1.47, -1.12], ["O", -0.07, 1.47, 1.12], ["La", -1.72, -1.03, 1.41], ["La", 1.72, 1.03, -1.41], ["Al", -1.37, -0.8, -2.23], ["Al", 1.37, 0.8, 2.23], ["Al", 1.36, -2.38, 0.0], ["Al", -1.36, 2.38, 0.0], ["O", 0.1, 2.97, -1.11], ["O", -0.1, -2.97, 1.11], ["O", -2.61, -1.67, -1.05], ["O", 2.61, 1.67, 1.05], ["O", 0.05, -0.15, 3.27], ["O", -0.05, 0.15, -3.27]], "+2": [["O", -1.39, 0.7, -0.99], ["O", 1.39, -0.7, 0.99], ["O", 0.08, -1.47, -1.13], ["O", -0.08, 1.46, 1.13], ["La", 1.71, 1.01, -1.39], ["La", -1.7, -1.01, 1.39], ["Al", 1.36, 0.78, 2.21], ["Al", -1.36, -0.79, -2.21], ["Al", -1.36, 2.36, 0.0], ["Al", 1.36, -2.36, 0.0], ["O", 0.11, 2.95, -1.11], ["O", -0.1, -2.95, 1.11], ["O", -0.05, 0.15, -3.26], ["O", 0.05, -0.16, 3.27], ["O", -2.61, -1.7, -1.06], ["O", 2.61, 1.7, 1.06]], "+1": [["O", -1.47, 0.74, -1.05], ["O", 1.47, -0.74, 1.05], ["O", 0.08, -1.56, -1.19], ["O", -0.08, 1.56, 1.2], ["La", 1.67, 0.98, -1.35], ["La", -1.67, -0.98, 1.36], ["Al", -1.35, -0.78, -2.2], ["Al", 1.36, 0.78, 2.2], ["Al", -1.35, 2.35, 0.0], ["Al", 1.36, -2.35, 0.0], ["O", 0.11, 2.95, -1.11], ["O", -0.11, -2.95, 1.11], ["O", -0.05, 0.16, -3.27], ["O", 0.06, -0.16, 3.27], ["O", -2.61, -1.7, -1.06], ["O", 2.61, 1.7, 1.07]], "0": [["O", -0.29, 1.63, 0.99], ["O", -0.14, -1.41, -1.33], ["O", 1.45, -0.82, 1.11], ["La", 1.35, 1.06, -1.52], ["La", -1.86, -0.82, 1.1], ["Al", 1.15, 0.88, 2.06], ["O", -1.85, 0.98, -1.4], ["Al", 1.15, -2.27, -0.16], ["Al", -1.57, 2.41, -0.19], ["Al", -1.56, -0.65, -2.34], ["O", -0.3, -2.89, 0.92], ["O", 2.4, 1.76, 0.91], ["O", -0.16, -0.02, 3.12], ["O", 2.55, -1.57, -1.26], ["O", -0.15, 3.09, -1.29], ["O", -2.84, -1.55, -1.23]]}}}, "notes": {"on all the methods": ["Charges from +4 to 0 were calculated, in a supercell of 80 atoms whose images lie 10.7 Å apart. There, at one mean-value k-point, away from Γ, VASP relaxed 78 defect structures with PBEsol, and then, with r²SCAN, the best at each charge that the defect held. A relaxation stops, often at its first step in the second functional, once it is predicted to gain under 4 meV more in the first or 8 meV in the second (16 after its first step), and that gain is counted. One that runs out of steps may have up to 50 meV left. The size correction (after Kumagai and Oba) uses a static permittivity of 26 to 29 by axis. Of the structures in PBEsol, 52 began from random places, at charges of +4, +3, +2, +1 and 0, and six of these came to no usable end. Where PBEsol left other forms near the best there, the lowest few were relaxed in r²SCAN too. Last, three in PBEsol began from the best structure of a nearby charge. That stage found no clearly lower state that is counted.", "With r²SCAN, VASP also ran the states that are stable or nearly so in a larger supercell, of 200 atoms whose images lie 14.2 Å apart, but at a charge of +3, a carrier that was held in the first cell didn't stay localised there by our test, which can be too strict. So they all keep the first cell's energies, of which that state's is less sure than usual.", "Only its likeliest places and some random ones were calculated, so a lower one may have been missed.", "A guest that takes a host atom's site, and leaves that atom between the others, can count as this defect too, but the search often misses such forms. The values aren't compared with those of the two as separate defects, which may cost less.", "Only the nearest neighbours are listed, so longer bonds may be left out.", "Every value leaves out spin–orbit coupling, which in r²SCAN hardly changes the host's gap.", "The host was relaxed with its symmetry kept. On a coarser k-mesh that both codes took, VASP's gap with the supercell's PAW files differs from our DFT code's in HSE06 by +0.005 eV (+0.1%), and in DD-RSH-CAM by +0.012 eV (+0.2%).", "DD-RSH-CAM's share of exact exchange comes from the electronic permittivity in r²SCAN, and wasn't made self-consistent. Fitted to the screening in the random-phase approximation on r²SCAN's bands, its inverse range is 1.53 Å⁻¹.", "The search can still miss a lower structure. In 91 settled defects of a random sample, twelve further random starting structures at each charge that they held lowered the least energy at some Fermi level by over 0.1 eV in 11, in r²SCAN's first supercell. The median of those falls was 0.4 eV (17% of the gap), and the largest 1.9 eV. Counting unstable charges too, 27 of 424 states fell by over 0.1 eV. This record's values include no such further random structures.", "To scale any error here, 0.1 eV is 1.9% of this crystal's gap in HSE06. The tests and other runs of ours that the methods' notes cite mostly used earlier builds of the programs."], "on r²SCAN": ["Aligned by the mean electrostatic potential, HSE06's valence-band top lies 0.78 eV below r²SCAN's, and its conduction-band bottom 0.14 eV above r²SCAN's, whose gap is 4.39 eV with the supercell's settings. Unless it is said below, a deep level stays put while those edges move, so its depth changes by that edge's shift.", "At a charge of +2, it has 4 O at 1.85 Å. At a charge of +1, with one unpaired electron and 74% of the atoms' spin on one Ni, it has 4 O at 1.96 Å and 2 La at 2.37 Å. At a charge of +3, with one unpaired electron and 58% of the atoms' spin on one Ni and two O, it has 4 O at 1.79 to 1.85 Å. At a charge of 0, it has 3 O at 1.93 to 2.00 Å and 2 La at 2.30 Å.", "At a charge of +2 the defect can capture an electron from the conduction-band bottom, which frees 2.76 eV. The atoms then move, by 1.6 amu^½ Å in mass-weighted distance, and give 1.18 eV to phonons, so the emission peaks at 1.57 eV. Of that relaxation, 0.40 eV is the correction for the cell's size, mostly for the ions' polarisation beyond it. The motion and its forces are only those within the cell. By the forces that set off that motion, the phonons' mean energy is 77 meV, and so the Huang–Rhys factor is 15. That makes the band 0.71 eV wide at half its height in the cold, and 0.75 eV at 300 K. The two states' parabolas cross 0.52 eV up, which is the classical barrier to capture without light. Any error in HSE06's gap passes into these energies. Stiff modes rule the phonons' mean energy, so the Huang–Rhys factor is a lower bound. This isn't the light of a transition within Ni's own d or f shells, which wasn't calculated. In our tests of an earlier version of this method in GaN, emission peaks were 0.15 to 0.9 eV too low, or 4 to 26% of its gap.", "Where Ni has a partly filled d or f shell, its levels are less sure, since r²SCAN misplaces such a shell. Much of the conduction-band bottom lies on La, whose 4f levels r²SCAN misplaces, so the defect's levels are less sure than usual. No run was made at a negative charge, since the search stops where PBEsol shows no level of the defect's own for more electrons, so such a state isn't ruled out.", "With the Fermi level less than 0.52 eV above the valence-band top its energy is below zero, so it would form until it had pushed the Fermi level back.", "At a charge of +4, where it isn't stable, the last carriers may be the band's own, which only so small a cell holds near the defect. The size correction reaches 1.6 eV, so the energy at a charge of +4 is less sure. The level (+3/+2) lies inside r²SCAN's own valence band, and would leave the gap if it moved with that edge to HSE06's. By this method, the last hole at a charge of +3 is bound hardly more deeply, if at all, than one that traps itself in the perfect crystal, which gains 0.36 eV with its self-interaction avoided. So it may belong or pass to the host, and that charge may not be stable. HSE06 often makes so wide a gap too narrow, by a few tenths of an eV or, in the widest, by over 2 eV, so levels may lie further from one edge or both than is given, and one just inside the true gap may be missed. The edges' error also passes into the formation energies of charged states, and of those with a shallow or localised carrier.", "The chemical potentials rest on energies at 0 K in r²SCAN, by our DFT code, of the elements, the host and any competing phases, each relaxed within its symmetry and searched for lower magnetic states in small cells. Those phases were picked from lists of known and predicted crystals by earlier calculations and learned potentials' estimates, so one may have been missed. Unmeasured cells that seem to be only the host with a little of the guest weren't counted."], "on HSE06": ["Our DFT code then relaxed the perfect cell and five of the defect's structures in HSE06, on the same lattice. The perfect cell's atoms moved by up to 0.03 Å, which gained 0.03 eV, and the defect's structures were given the same moves beforehand. The valence-band top and the gap of 5.48 eV are HSE06's by our DFT code for the crystal's own cell, whose atoms were relaxed likewise, but on a k-mesh and with its symmetry kept. That widened the gap by 0.16 eV.", "At each structure's end our DFT code searched for a lower electronic state, with the net spin free. The atoms were held in that search, so it can miss a state that is lower only once they have moved. For the states that count it found none more than 0.03 eV lower.", "As the Fermi level rises through the gap, the defect's charge goes from +2 to +1, then 0. (+2/+1) lies 2.43 eV above the valence-band top and 3.05 eV below the conduction-band bottom. (+1/0) lies 4.90 eV above the valence-band top and 0.58 eV below the conduction-band bottom. No negative state was found to be stable in the gap.", "Counting from the valence-band top, the study from r²SCAN's energies, in HSE06's gap of 5.32 eV on r²SCAN's structure, has (+3/+2) at 0.46 eV; (+2/+1) at 2.56 eV; (+1/0) at 4.52 eV.", "At a charge of +2, it has 4 O at 1.84 Å. At a charge of +1, with one unpaired electron and 78% of the atoms' spin on one Ni, it has 4 O at 1.96 Å and 2 La at 2.38 Å. At a charge of 0, it has 3 O at 1.93 to 2.03 Å and 2 La at 2.29 to 2.32 Å.", "The defect's own relaxation in HSE06 gained 0.14 eV at +4, 0.13 eV at +3, 0.03 eV at +2, 0.02 eV at +1 and 0.02 eV at 0.", "At a charge of +2 the defect can capture an electron from the conduction-band bottom, which frees 3.05 eV. The atoms then move, by 1.7 amu^½ Å in mass-weighted distance, and give 1.39 eV to phonons, so the emission peaks at 1.66 eV. Of that relaxation, 0.41 eV is the correction for the cell's size, mostly for the ions' polarisation beyond it. The motion and its forces are only those within the cell. By the forces that set off that motion, the phonons' mean energy is 80 meV, and so the Huang–Rhys factor is 17. That makes the band 0.78 eV wide at half its height in the cold, and 0.82 eV at 300 K. The two states' parabolas cross 0.49 eV up, which is the classical barrier to capture without light. Any error in HSE06's gap passes into these energies. Stiff modes rule the phonons' mean energy, so the Huang–Rhys factor is a lower bound. This isn't the light of a transition within Ni's own d or f shells, which wasn't calculated. This hybrid's light, as it's calculated here, wasn't checked against measurement.", "Where Ni has a partly filled d or f shell, its levels are less sure, since its starting structures and spins come from semilocal functionals, and a hybrid too can misplace such a shell. Much of the conduction-band bottom lies on La, whose 4f levels r²SCAN misplaces, so the defect's levels are less sure than usual. No run was made at a negative charge, since the search stops where PBEsol shows no level of the defect's own for more electrons, so such a state isn't ruled out.", "HSE06 often makes so wide a gap too narrow, by a few tenths of an eV or, in the widest, by over 2 eV, so levels may lie further from one edge or both than is given, and one just inside the true gap may be missed."], "on DD-RSH-CAM": ["Our DFT code then relaxed the perfect cell and five of the defect's structures in DD-RSH-CAM, on the same lattice. The perfect cell's atoms moved by up to 0.02 Å, which gained 0.02 eV, and the defect's structures were given the same moves beforehand. The valence-band top and the gap of 6.42 eV are DD-RSH-CAM's by our DFT code for the crystal's own cell, whose atoms were relaxed likewise, but on a k-mesh and with its symmetry kept. That widened the gap by 0.10 eV. DD-RSH-CAM's share of exact exchange falls from 100% at short range to 23% at long range, which is the inverse of the crystal's electronic permittivity, and is half way between at 0.3 Å.", "At a charge of +4 the last holes include some on the host's atoms, up to 3.3 Å from the guest. Their level of 0.55 eV is hardly deeper, if at all, than that of a hole in the perfect crystal, which we estimate at 0.81 eV. So that charge isn't counted. Whether a charge more positive than +2 is stable isn't known.", "At each structure's end our DFT code searched for a lower electronic state, with the net spin free. The atoms were held in that search, so it can miss a state that is lower only once they have moved. For the states that count it found none more than 0.03 eV lower.", "As the Fermi level rises through the gap, the defect's charge seems to go from +4 to +2, then +1, then 0. (+4/+2) isn't settled, and came out 0.55 eV above the valence-band top and 5.86 eV below the conduction-band bottom. It takes more than one electron at once, but there the charge +3 lies 0.01 eV higher, so near that a negative U isn't shown. (+2/+1) lies 3.05 eV above the valence-band top and 3.36 eV below the conduction-band bottom. (+1/0) isn't settled: at a charge of 0, a further electron may well be held like the one before it, but this method can't show by how much. It isn't known whether the defect can turn negative.", "Counting from the valence-band top, the study from r²SCAN's energies, in HSE06's gap of 5.3 eV, has (+3/+2) at 0.46 eV; (+2/+1) at 2.56 eV; (+1/0) at 4.52 eV. That puts (+3/+2) 4.86 eV, (+2/+1) 2.76 eV and (+1/0) 0.80 eV below HSE06's conduction-band bottom.", "At a charge of +2, it has 4 O at 1.83 Å. At a charge of +1, with one unpaired electron and 82% of the atoms' spin on one Ni, it has 4 O at 1.97 Å. At a charge of +4, with two unpaired electrons and 70% of the atoms' spin on two O, it has 4 O at 1.83 Å.", "The defect's own relaxation in DD-RSH-CAM gained 0.74 eV at +4, 0.58 eV at +3, 0.08 eV at +2, 0.04 eV at +1 and 0.04 eV at 0.", "At a charge of +2 the defect can capture an electron from the conduction-band bottom, which frees 3.36 eV. The atoms then move, by 1.7 amu^½ Å in mass-weighted distance, and give 1.54 eV to phonons, so the emission peaks at 1.83 eV. Of that relaxation, 0.42 eV is the correction for the cell's size, mostly for the ions' polarisation beyond it. The motion and its forces are only those within the cell. By the forces that set off that motion, the phonons' mean energy is 81 meV, and so the Huang–Rhys factor is 19. That makes the band 0.83 eV wide at half its height in the cold, and 0.87 eV at 300 K. The two states' parabolas cross 0.54 eV up, which is the classical barrier to capture without light. Any error in DD-RSH-CAM's gap passes into these energies. Stiff modes rule the phonons' mean energy, so the Huang–Rhys factor is a lower bound. This isn't the light of a transition within Ni's own d or f shells, which wasn't calculated. This hybrid's light, as it's calculated here, wasn't checked against measurement.", "Where Ni has a partly filled d or f shell, its levels are less sure, since its starting structures and spins come from semilocal functionals, and a hybrid too can misplace such a shell. Much of the conduction-band bottom lies on La, whose 4f levels r²SCAN misplaces, so the defect's levels are less sure than usual.", "These further numbers aren't settled. By DD-RSH-CAM's own states, at +4, +3, +2, +1 and 0, (+1/0) lies 0.39 eV inside the conduction band.", "In our tests on oxides of Zn, Cd or main-group metals, DD-RSH-CAM's gap was usually wider than the measured one, in nine of them by 0.7 eV on average. So this gap may be too wide, and levels may lie nearer one edge or both than is given.", "The search can miss holes that are trapped on separate anions, and the hybrid was given a further start for them only where its notes say so, on one choice of atoms. So a state with several holes may lie lower than any here, by some tenths of an eV or more, which would move or add levels on the valence band's side.", "No charge more positive than +4 was calculated, though it may reach one, so a level may be missing, and the formation energy too high."]}, "run_times": ["HSE06 single point, with a search for lower states, in our DFT code, 2 runs (80 to 81 atoms): 240 to 959 s each on 8 vCPUs (AMD EPYC, Intel Xeon).", "HSE06 relaxation, with a search for lower states, in our DFT code, 6 runs (80 to 81 atoms): 300 to 4,308 s each on 8 vCPUs (AMD EPYC, Intel Xeon).", "HSE06 band edges of the host in our DFT code (10 atoms): 9 s on 16 vCPUs (AMD EPYC).", "HSE06 relaxation of the host's own cell in our DFT code (10 atoms): 35 s on 8 vCPUs (Intel Xeon).", "HSE06 band edges of the host in our DFT code (10 atoms): 36 s on 8 vCPUs (Intel Xeon).", "DD-RSH-CAM single point, with a search for lower states, in our DFT code, 2 runs (80 to 81 atoms): 349 to 1,023 s each on 8 vCPUs (AMD EPYC, Intel Xeon).", "DD-RSH-CAM relaxation, with a search for lower states, in our DFT code, 6 runs (80 to 81 atoms): 354 to 11,721 s each on 8 vCPUs (AMD EPYC, Intel Xeon).", "DD-RSH-CAM band edges of the host in our DFT code (10 atoms): 19 s on 16 vCPUs (AMD EPYC).", "DD-RSH-CAM relaxation of the host's own cell in our DFT code (10 atoms): 54 s on 8 vCPUs (Intel Xeon).", "DD-RSH-CAM band edges of the host in our DFT code (10 atoms): 38 s on 8 vCPUs (AMD EPYC).", "HSE06 single point of a reference in our DFT code (1 atoms): 104 s on 8 vCPUs (AMD EPYC).", "r²SCAN single point, with a search for lower states, in our DFT code, 5 runs (80 to 81 atoms): 42 to 178 s each on 8 vCPUs (AMD EPYC, Intel Xeon).", "r²SCAN single point of a reference in our DFT code (1 atoms): 5 s on 8 vCPUs (AMD EPYC).", "G₀W₀ of the host in our DFT code (10 atoms): 23 s on 16 vCPUs (Intel Xeon).", "G₀W₀ of a doped supercell in our DFT code, 2 runs (81 atoms): 72 to 197 s each on 16 vCPUs (Intel Xeon)."]}